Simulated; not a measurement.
{"formula": "La2MgPt2Zn3", "space_group": "Cm", "property": "surface energy and work function", "of": {"face": "(0 0 1)", "terminations": ["half a plane of Zn, with LaPt at 1.61 Å beneath it as cut", "half a plane of Zn, with Mg at 0.82 Å beneath it as cut"]}, "method": {"name": "r²SCAN on a slab", "program": "dft", "known_error": "In our r²SCAN tests, work functions were 0.2 eV too low on average and up to 0.7 (37 faces of 16 crystals), and five elements' mean surface energies within 21% of measurement; compounds' are untested."}, "notes": ["The surface stress is rough: in our test on one face of a metal, it went from 0.8 to 1.9 N/m with the mesh and the thickness.", "The cut leaves half of one plane on each side, and a face that ends in a whole plane can have very different values.", "The slab's two sides differ, so its energy and stress are their means, and any pair of numbers is in the order of the terminations.", "The slab is bare and stoichiometric. A learned potential (PET-OMat) chose its cut and starting positions, from which r²SCAN relaxed it, with its middle held. A reconstruction may have been missed, and no other thickness was tried.", "The values leave out spin–orbit coupling."], "values": {"mean_surface_energy_J_per_m2": 1.09, "work_function_eV": [3.63, 3.42], "mean_tensile_surface_stress_averaged_over_directions_N_per_m": 0.7, "outer_atoms_move_out_from_slab_middle_A": [{"Zn": -0.39}, {"Zn": -0.3}]}, "structure": {"cell": {"a": 10.156, "b": 4.228, "c": 7.792, "beta": 90.8}, "sites": [["La", "2a", 0, 0, 0], ["La", "2a", 0.1301, 0, 0.522], ["Mg", "2a", 0.4068, 0, 0.3138], ["Pt", "2a", 0.2821, 0, 0.004], ["Pt", "2a", 0.8451, 0, 0.5169], ["Zn", "2a", 0.414, 0, 0.7075], ["Zn", "2a", 0.7148, 0, 0.2086], ["Zn", "2a", 0.7163, 0, 0.817]], "relaxed_in": "r²SCAN", "starting_structure": "a calculated one from the Open Quantum Materials Database", "slab": {"atoms": 32, "thickness_A": 15.6, "surface_cell": {"a": 5.5, "b": 8.12, "gamma": 106.1}}}, "ground_state": {"method": "r²SCAN", "program": "dft", "energy_above_hull_meV_per_atom": 24, "magnetic_order": "none"}, "notes_on_the_results": {"notes": ["The cut breaks 11.6 La–Zn (3.34 to 3.43 Å), 9.3 La–Mg (3.38 Å), 7.0 Mg–Zn (2.98 to 3.25 Å), 7.0 Pt–Zn (2.73 to 2.74 Å), 4.7 Mg–Pt (2.71 Å) and 2.3 Zn–Zn (3.05 Å) bonds per nm², for the two new faces together.", "Another cut of this face gives 1.02 J/m², as the mean of its two sides."]}, "run_times": {"this_property": ["The learned potential PET-OMat, first guess at the structure, which DFT may not use (8 atoms): 10 s on 4 vCPUs (AMD EPYC).", "The learned potential PET-OMat, screening and relaxations of candidate slabs, 3 runs (at most 112 atoms): from 30 s (1 face) to 3.3 min (13 faces) on 16 vCPUs, summing to 4.8 min.", "r²SCAN relaxation in a fixed cell, 5 runs (cell with vacuum): from 71 s (16 atoms, 81 k-points, 4 steps) to 6.0 min (48 atoms, 27 k-points, 6 steps) on 16 vCPUs (Intel Xeon), summing to 13 min.", "r²SCAN single point, 10 runs: from 35 s (16 atoms, 169 k-points, cell with vacuum) to 7.8 min (48 atoms, 52 k-points, cell with vacuum) on 16 vCPUs (Intel Xeon), summing to 24 min.", "Together these used 11 vCPU-hours.", "These runs were for 5 cuts of its faces together."]}}